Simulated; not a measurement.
{"molecule": "MoO2(NMe2)2", "what": "The cross section and rate for the ionisation of bis(dimethylamido)dioxomolybdenum by electrons, with its polarisability, in the gas", "formula": "C4H12MoN2O2", "ligands": {"NMe2": "dimethylamido"}, "about": "Each species is calculated as one molecule in vacuum, in its lowest form found. Molecules are chosen to fill series, and some have never been made.", "series": ["The ions of MO2(NMe2)2, in the gas", "The ions of MoO2X2, in the gas", "The ions of MoOₙ(NMe2)2, in the gas", "The ions of MoO2(NMe2)ₙ, in the gas"], "method": {"structure": "The lowest form found of the neutral, a singlet, from starts that the learned potential OrbMol-v2 proposed. It was relaxed in ωB97X-D3(BJ), in PySCF.", "cross_section": "The binary-encounter-Bethe (BEB) model of Kim and Rudd (Phys. Rev. A 50, 3954), a formula with no fitted constant, on the binding and kinetic energies of Hartree–Fock orbitals from PySCF 2.15.1. Those are in def2-TZVP. The level with the largest share (100%) of the orbital that ωB97X-D3(BJ)'s ion lacks is moved to ωB97M-V's vertical ionisation energy, as is any that lies above that, and the others keep Hartree–Fock's energies, which are often too deep. The rates depend strongly on those levels, so they're rougher than the peak. It's the total over all the ions that a collision gives, but leaves out excitation followed by autoionisation. Orbitals of like energies are listed together. Atoms beyond Ne have that basis uncontracted, and SBKJC core potentials, after Huo and Kim (Chem. Phys. Lett. 319, 576). Ionisation from those cores is left out.", "on_G₀W₀'s_levels": "The same sum, on ωB97X-D3(BJ)'s orbitals in that basis, with their binding energies from PySCF's G₀W₀ (density-fitted, by analytic continuation), and with no level moved. Each estimates a band of the photoelectron spectrum, without spin–orbit coupling, though beyond about 20 eV a real band often breaks up into satellites. Levels that DFT puts deeper than 40 eV only keep DFT's energies, and are marked so. A level's make-up is Löwdin's, in the free atoms' orbitals.", "dipole_and_polarisability": "ωB97M-V without its VV10 term, in PySCF, with all electrons in x2c-TZVPPall and diffuse functions. The polarisability is the electronic part alone, from the dipole in small static fields."}, "checks_against_measurements": ["On 1 measured peak cross section of a transition metal's compound, BEB on Hartree–Fock's levels is off by 0.30 Å² (2.0%), but that is too few to judge. BEB on G₀W₀'s levels is off by 9.7%.", "The rates, and the cross sections away from the peak, aren't checked.", "On 23 measured first photoelectron bands of transition metals' compounds (mostly closed shells), G₀W₀ is off by a mean of 0.25 eV (2.6%) and at most 0.7 eV, which passes the limit of 5% that was set beforehand. Their deeper levels aren't checked.", "On 16 measured polarisabilities (of hydrides, halides, three metallocenes and OsO4), ωB97M-V is off by a mean of 0.31 Å³ (3.6%), which passes the limit of 6% that was set beforehand, as do its trends. It had no case like this one, so this counts as unchecked."], "doubts": ["Some of these results are doubtful; see the notes after them."], "vertical_ionisation_energy_eV": {"ωB97M-V": 8.26, "PBE0-D3(BJ)": 8.01, "r²SCAN-D4": 7.84, "B2GP-PLYP-D3(BJ)": 8.3}, "Hartree–Fock_orbitals_[binding_eV,kinetic_eV,electrons]": [[9.6, 44.7, 2, "moved to the ionisation energy"], [10.9, 43.1, 2], [12.3, 51.8, 2], [12.5, 62.9, 2], [13.4, 45.8, 2], [13.9, 53.9, 2], [14.2, 52.5, 2], [14.6, 33.7, 4], [14.6, 42.7, 2], [15.2, 27.8, 2], [15.2, 31.0, 2], [15.3, 57.5, 2], [16.2, 54.1, 2], [17.2, 36.1, 4], [17.4, 26.9, 4], [17.9, 31.8, 4], [23.2, 40.4, 4], [26.4, 37.1, 4], [32.8, 49.8, 4], [32.9, 83.3, 2], [33.7, 77.6, 2], [54.5, 50.1, 6], [85.8, 33.1, 2], [306.6, 436.0, 8], [423.8, 601.9, 4], [559.5, 794.6, 4]], "BEB_cross_section_Å²": {"10 eV": 0.295, "12 eV": 0.721, "15 eV": 1.92, "20 eV": 5.95, "30 eV": 12.7, "50 eV": 18.9, "70 eV": 20.7, "100 eV": 20.8, "200 eV": 17.1, "500 eV": 10.4, "1000 eV": 6.37}, "its_peak": {"eV": 84, "Å²": 21.0}, "BEB_rate_coefficient_for_Maxwellian_electrons_m³_per_s": {"kT = 2 eV": {"value": 4.5e-16, "with_the_methods'_highest_and_lowest_ionisation_energies": [4.4e-16, 5.5e-16]}, "kT = 3 eV": {"value": 3.3e-15, "with_the_methods'_highest_and_lowest_ionisation_energies": [3.3e-15, 3.7e-15]}, "kT = 5 eV": {"value": 2.2e-14, "with_the_methods'_highest_and_lowest_ionisation_energies": [2.2e-14, 2.3e-14]}, "kT = 10 eV": {"value": 1.3e-13, "with_the_methods'_highest_and_lowest_ionisation_energies": [1.3e-13, 1.3e-13]}}, "on_G₀W₀'s_levels": {"G₀W₀_levels_[binding_eV,kinetic_eV,electrons,make-up]": [[8.5, 46.6, 2, "72% N 2p"], [9.6, 46.3, 2, "47% N 2p, 24% O 2p"], [10.5, 65.5, 2, "97% O 2p"], [10.9, 54.2, 2, "59% O 2p, 21% N 2p"], [11.8, 52.2, 2, "40% O 2p, 26% N 2p"], [12.2, 50.7, 2, "36% O 2p, 26% Mo 4d"], [12.5, 53.8, 2, "58% O 2p, 28% Mo 4d"], [13.1, 44.3, 2, "23% C 2p, 23% Mo 4d"], [13.2, 57.4, 2, "47% O 2p"], [13.5, 34.6, 2, "53% C 2p, 32% H 1s"], [13.5, 39.2, 2, "44% C 2p, 28% H 1s"], [13.8, 53.5, 2, "51% O 2p, 31% Mo 4d"], [14.3, 28.4, 4, "58% C 2p, 37% H 1s"], [15.7, 36.4, 4, "42% C 2p, 26% N 2p"], [15.9, 27.3, 4, "50% C 2p, 24% H 1s"], [16.3, 31.8, 4, "43% C 2p, 25% N 2p"], [20.4, 41.6, 4, "31% H 1s, 24% C 2s"], [23.3, 38.3, 4, "48% C 2s, 30% H 1s"], [26.9, 85.0, 2, "82% O 2s"], [27.3, 74.4, 2, "59% O 2s"], [27.7, 48.9, 2, "44% N 2s, 26% C 2s"], [27.8, 56.4, 2, "33% N 2s, 22% O 2s"], [47.7, 49.8, 6, "94% Mo 4p", "DFT's"], [74.7, 33.1, 2, "95% Mo 4s", "DFT's"], [280.6, 435.5, 8, "99% C 1s", "DFT's"], [392.5, 601.4, 4, "100% N 1s", "DFT's"], [522.8, 793.9, 4, "100% O 1s", "DFT's"]], "BEB_cross_section_Å²": {"10 eV": 0.275, "12 eV": 1.02, "15 eV": 3.21, "20 eV": 8.43, "30 eV": 16.2, "50 eV": 22.9, "70 eV": 24.6, "100 eV": 24.3, "200 eV": 19.8, "500 eV": 11.9, "1000 eV": 7.24}, "its_peak": {"eV": 80, "Å²": 24.7}, "BEB_rate_coefficient_for_Maxwellian_electrons_m³_per_s": {"kT = 2 eV": 6.1e-16, "kT = 3 eV": 4.7e-15, "kT = 5 eV": 3.1e-14, "kT = 10 eV": 1.6e-13}, "agreement": "Its first level, at 8.48 eV, is 3% above ωB97M-V's vertical ionisation energy. Its peak is 18% above that on Hartree–Fock's levels, and its rate at kT = 3 eV is 43% above theirs."}, "in_ωB97M-V": {"dipole_moment_D": 4.61, "mean_polarisability_Å³": 17.6}, "atoms_in_ωB97X-D3(BJ)_Å": "Mo 0.000 0.000 0.000; O 0.716 -0.549 1.425; O 0.723 1.350 -0.708; C -2.598 -0.196 1.444; N -1.831 0.449 0.392; C -2.595 1.396 -0.402; H -1.951 -0.849 2.047; H -3.419 -0.807 1.024; H -3.045 0.560 2.116; H -3.416 0.892 -0.945; H -3.041 2.173 0.245; H -1.947 1.895 -1.137; C 0.020 -1.219 -2.717; N 0.049 -1.437 -1.281; C 0.021 -2.838 -0.895; H -0.922 -1.595 -3.159; H 0.108 -0.147 -2.945; H 0.860 -1.744 -3.206; H 0.111 -2.940 0.196; H -0.920 -3.322 -1.215; H 0.862 -3.385 -1.361", "notes_on_the_results": {"doubts": ["In the reference determinant of B2GP-PLYP-D3(BJ), MoO2(NMe2)2⁺ at the neutral's structure is a mixture of spins (⟨S²⟩ is 1.01, against 0.75 for a pure doublet), which makes B2GP-PLYP-D3(BJ) less sure."]}, "run_times": ["ωB97X-D3(BJ) relaxations of a neutral species, with its vibrations, and its single points in four functionals and with spin–orbit coupling, and its ions at that structure, its Hartree–Fock orbitals and its dipole in small fields, in PySCF (21 atoms): 1,177 s on 8 vCPUs (AMD EPYC).", "ωB97X-D3(BJ) single points of a neutral and its cation, with the neutral's Hartree–Fock orbitals and G0W0 levels, in PySCF (21 atoms): 341 s on 8 vCPUs (AMD EPYC)."]}